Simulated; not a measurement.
{"formula": "In5Al", "space_group": "Cm", "property": "Bader charges", "method": {"name": "r²SCAN, with Bader's analysis of the density", "program": "our DFT code", "known_error": "In our tests on over 100 crystals, our DFT code's and VASP's mean charges of an element differed by 0.01 e in the median, and by about 0.3 e at most, in perchlorates, where our DFT code's match a calculation with all the electrons."}, "notes": ["Sites are numbered by element in the order of the structure's list, and are given only where an element's atoms differ by 0.05 e or more.", "A Bader charge is not an oxidation state: in a salt it's usually smaller, and in an alloy it also counts how the atoms share the space.", "Our own script averages the atoms' charges, and gives any maximum of the density on a bond between two like atoms of a non-metal or metalloid to those atoms.", "Electrons between the atoms, as in an electride, count as an atom's unless the density has a maximum there."], "caution": "The crystal's structure or ground state is in some doubt; see the notes after the results.", "values": {"mean_charges_e": {"In": -0.05, "Al": 0.27}, "charges_of_unlike_sites_e": {"In1": 0.01, "In2": -0.08, "In3": -0.1, "In4": -0.15, "In5": 0.05}, "mean_basin_volumes_Å3": {"In": 26.3, "Al": 19.7}}, "structure": {"cell": {"a": 11.363, "b": 3.142, "c": 8.671, "beta": 102.64}, "sites": [["In", "2a", 0, 0, 0], ["In", "2a", 0.0665, -0.5, 0.3554], ["In", "2a", 0.2715, 0, 0.0766], ["In", "2a", 0.4369, 0, 0.6624], ["In", "2a", 0.7094, 0, 0.7296], ["Al", "2a", 0.8296, 0, 0.3748]], "relaxed_in": "r²SCAN", "starting_structure": "a calculated one from the Alexandria database"}, "ground_state": {"method": "r²SCAN", "program": "our DFT code", "energy_above_hull_meV_per_atom": 85, "magnetic_order": "none"}, "notes_on_the_results": {"notes": ["The remaining notes are on the crystal's structure and ground state.", "The crystal's relaxation moved far from the starting structure."]}, "run_times": {"this_property": ["Our DFT code, r²SCAN single point with Bader charges (6 atoms, 750 k-points): 15 s on 16 vCPUs (Intel Xeon)."]}}